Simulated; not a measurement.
{"formula": "OsP4", "space_group": "P2_1/c", "property": "electronic permittivity and Born charges", "method": {"name": "HSE06 perturbation theory, with the ions held, on the structure from r²SCAN", "program": "dft", "known_error": "In our tests of HSE06 on 19 crystals without moments, the electronic permittivity was typically 2% from the measured one, and at worst 35% too low."}, "notes": ["The indices and the reflectance, at normal incidence, hold well below the gap and above the vibrations, and the polarisability is by Clausius and Mossotti's relation. A single permittivity is a mean over directions, and the single index and the reflectance follow from the mean electronic permittivity. The principal indices are listed lowest first, and the birefringence is their spread.", "Tensors have x along a and y in the plane of a and b, and a Born tensor is that of the atom at its site's listed position, with a row for each direction of the field. An element's sites are numbered in the structure's order.", "The structure's stability wasn't tested in HSE06.", "The values leave out spin–orbit coupling."], "caution": "Some of these results are doubtful; see the notes after them.", "structure": {"cell": {"a": 4.708, "b": 4.694, "c": 7.122, "beta": 99.64}, "sites": [["Os", "2a", 0, 0, 0], ["P", "4e", 0.2162, 0.19, 0.7486], ["P", "4e", 0.378, 0.6516, 0.0891]], "relaxed_in": "r²SCAN", "starting_structure": "a calculated one from the Materials Project"}, "values": {"electronic_permittivity": 13.4, "refractive_index": 3.66, "principal_refractive_indices": [3.589, 3.679, 3.702], "birefringence": 0.112, "reflectance_below_the_gap": 0.326, "electronic_polarisability_Å3_per_formula_unit": 14.9, "electronic_permittivity_tensor": [[13.5, 0, 0.2], [0, 13.7, 0], [0.2, 0, 12.9]], "born_charges_e": [{"site": "Os", "mean": -5.39, "tensor": [[-5.97, 0.04, 0.35], [-0.28, -5.34, -0.37], [-0.16, 0.35, -4.87]]}, {"site": "P1", "mean": 1.62, "tensor": [[1.64, -0.18, -0.01], [0.07, 1.36, -0.08], [0.2, -0.02, 1.86]]}, {"site": "P2", "mean": 1.08, "tensor": [[1.34, -0.02, -0.16], [0.22, 1.31, 0.15], [-0.12, 0.04, 0.58]]}]}, "ground_state": {"method": "r²SCAN", "program": "dft", "energy_above_hull_meV_per_atom": 17, "magnetic_order": "none"}, "notes_on_the_results": {"notes": ["Where the gap without exact exchange is narrow or closed, as it is here, HSE06's electronic permittivity can be far off.", "The remaining notes are on the crystal's structure and ground state.", "The crystal lies 17 meV per atom above another structure of this formula, one from the Materials Project in space group P-1.", "At its size, the gap in r²SCAN is typically 20 to 40% too narrow, by our tests, and can be under half the real one."]}, "run_times": {"this_property": ["HSE06 single point (10 atoms, 48 k-points): 11 s on 16 vCPUs (Intel Xeon).", "HSE06 DFPT permittivity and Born charges with their ground state (10 atoms, 48 k-points, further k-points of its own for the field's response): 3.3 min on 16 vCPUs (Intel Xeon).", "Together these used 55 vCPU-minutes."]}}